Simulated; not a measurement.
{"formula": "ZnIn2SnF6", "space_group": "R-3", "property": "band gap", "method": {"name": "HSE06, without phonons or spin–orbit coupling, but for the values that name the coupling", "program": "dft", "known_error": "In our tests on 31 oxides and halides of Zn, Cd, Ga, In, Ge, Sn or Sb, HSE06's gap was nearly always narrower than the measured one, by 0.55 eV on average."}, "notes": ["HSE06's band edges were sought on its k-mesh, at points where the ground state's bands lie at or near their edges, and where its own levels pointed to a narrower gap. So a place that symmetry doesn't fix is usually taken from those bands, and is only rough.", "The change that spin–orbit coupling makes to the gap is from HSE06 made self-consistent with it.", "Coordinates of k are in the reciprocal axes of the conventional cell."], "values": {"band_gap_eV": 2.66, "gap_type": "indirect", "valence_top_at": "near k = (0, 0, 0.78)", "conduction_bottom_at": "near k = (0.32, 0.35, 0.54)", "least_direct_gap_eV": 2.91, "least_direct_gap_at": "near k = (0.3, 0.34, 0.56)", "band_gap_with_spin_orbit_eV": 2.64, "least_direct_gap_with_spin_orbit_eV": 2.89}, "structure": {"cell": {"a": 6.589, "c": 12.777}, "sites": [["Zn", "3a", 0, 0, 0], ["In", "6c", 0, 0, 0.2426], ["Sn", "3b", 0, 0, 0.5], ["F", "18f", 0.0506, 0.2561, 0.1046]], "relaxed_in": "r²SCAN", "starting_structure": "a calculated one from the Alexandria database"}, "ground_state": {"method": "r²SCAN", "program": "dft", "energy_above_hull_meV_per_atom": 113, "band_gap_eV": 2.22, "band_gap_with_spin_orbit_eV": 2.19, "magnetic_order": "none"}, "run_times": {"this_property": ["HSE06 single point with band energies, 2 runs (10 atoms): 13 s (3×3×3 k-mesh, bands at 3 k-points) and 22 s (4×4×4 k-mesh, bands at 4 k-points) on 16 vCPUs (AMD EPYC).", "HSE06+SOC single point with band energies (10 atoms, 3×3×3 k-mesh, bands at 3 k-points): 61 s on 16 vCPUs (AMD EPYC).", "Together these used 26 vCPU-minutes."]}}